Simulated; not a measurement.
{"formula": "CaLa3Fe", "space_group": "Pm-3m", "property": "magnetic moments under pressure", "method": {"name": "r²SCAN, from cells of slightly less and more volume with the shape and atoms relaxed, at 0 K", "program": "dft", "known_error": "In our tests of r²SCAN on three strongly magnetic metals, the net moment's fall with pressure was within 12% of the measured one in two of them, but three times too small in YFe₂, and in 29 crystals whose d ln m/d ln V was 1 or more, another meta-GGA found no magnetic order in half, and typically differed by a factor of two in the rest."}, "notes": ["The remaining notes are on the crystal's structure and ground state.", "r²SCAN puts the magnetic metals Cr, Fe and Co too low in energy beside many of their compounds, so one that has been made can seem unstable, most of all where that element is among its competing phases.", "r²SCAN can give a metal moments that are too large, or that the real one lacks, and can choose the wrong order."], "caution": "Some of these results are doubtful; see the notes after them.", "values": {"log_moment_slope_with_log_volume": 2.59, "hydrostatic_bulk_modulus_GPa": 24.4}, "structure": {"cell": {"a": 5.58}, "sites": [["Ca", "1a", 0, 0, 0], ["La", "3c", 0, 0.5, 0.5], ["Fe", "1b", 0.5, 0.5, 0.5]], "relaxed_in": "r²SCAN", "starting_structure": "a calculated one from the Alexandria database"}, "ground_state": {"method": "r²SCAN", "program": "dft", "energy_above_hull_meV_per_atom": 162, "magnetic_order": "antiferromagnetic"}, "notes_on_the_results": {"notes": ["With 2% less and more volume (steps of 0.02 in ln V), and the shape and atoms relaxed, in the same magnetic order, the pressure changes by +0.50 and −0.47 GPa, which is a bulk modulus of 24.4 GPa.", "The integral of the spin density's size, which is 0.68 μB per atom, changes by −5.33% when squeezed and by +5.01% when stretched, so d ln m/d ln V is 2.59.", "Its elastic constants didn't settle whether the structure is mechanically stable, and these results are for it with its symmetry kept."]}, "run_times": {"this_property": ["r²SCAN relaxation in a fixed cell, 3 runs (10 atoms, 7×7×7 k-mesh, spin-polarised, 1 step): 7 to 74 s each on 16 vCPUs, summing to 97 s."]}}